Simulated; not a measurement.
{"formula": "Li2TlPdBr6", "space_group": "P-1", "property": "magnetic ordering temperature, exchange couplings and magnons", "method": {"name": "r²SCAN+rVV10 fit to collinear orders' energies, with a classical Monte Carlo", "program": "The DFT code and UppASD 6.0.2", "known_error": "On insulators in our tests, it came within a quarter of the measured ordering temperature for 8 of 17, and was mostly too high."}, "notes": ["The couplings are from the energies of collinear orders, with the relaxed crystal held. 18 runs were made, in cells of up to 40 atoms. The k-meshes have 18 to 48 points.", "The Curie–Weiss temperature is much rougher than an ordering temperature, and can have the wrong sign where couplings compete.", "With the same couplings, quantum spins S would have mean-field and Curie–Weiss temperatures (S + 1)/S times as large as these classical ones.", "The values leave out spin–orbit coupling.", "The remaining notes are on the crystal's structure and ground state.", "Without a U, the gap in r²SCAN+rVV10 of a compound with moments on an open d shell can be several times too narrow.", "r²SCAN+rVV10 can choose the wrong magnetic order, or give one to a crystal that really has none."], "caution": "Some of these results are doubtful; see the notes after them.", "values": {"neel_temperature_K": null}, "structure": {"cell": {"a": 6.522, "b": 6.572, "c": 8.237, "alpha": 89.96, "beta": 68.01, "gamma": 62.44}, "sites": [["Li", "2i", 0.3518, 0.8338, 0.4939], ["Tl", "1a", 0, 0, 0], ["Pd", "1g", 0, 0.5, 0.5], ["Br", "2i", 0.1365, 0.7466, 0.3079], ["Br", "2i", 0.1925, 0.5527, 0.6959], ["Br", "2i", 0.4517, 0.1108, 0.2906]], "relaxed_in": "r²SCAN+rVV10", "starting_structure": "a calculated one from the Alexandria database"}, "ground_state": {"method": "r²SCAN+rVV10", "program": "dft", "energy_above_hull_meV_per_atom": 61, "magnetic_order": "antiferromagnetic"}, "notes_on_the_results": {"notes": ["The fit is too poor for any of the figures below to be given as a value. Such a misfit comes from couplings of more than two spins, from orbitals that are filled differently in different orders, or from longer couplings than could be fitted.", "They are fitted to E = −Σ J e·e over pairs of unit vectors, so a positive J favours parallel spins. There are 6 couplings, out to 8.6 Å, which take in those of longer bonds. Of the couplings, 5 are too small to tell from none, and taken as none. The fit misses the energies by 3.2 meV per spin, where those energies span 12 meV per spin. The spins are Pd 1.0 μB, by the orders' net moments.", "The chief couplings in meV, each with the first atom's number of such neighbours and how their spins lie: Pd–Pd −2.89 (2 at 6.57 Å, opposed).", "All of one atom's couplings add up to: Pd +5.78 meV. In such a sum each counts as positive where it favours this order. In the model, parallel spins lie 5.8 meV per spin above this order, with the structure held.", "In the model this order is stable against every small turn, so no spiral, canting or other order lies lower.", "In a classical Monte Carlo (UppASD) it orders at 0.76 K, against 22 K in mean field. Its couplings of over a twentieth of the strongest join the spins only into chains. The Monte Carlo's figure then rests on what little holds the order together, and on the shape of the sample that was simulated, so it isn't given as a value. Whether and where the real crystal orders would also depend on quantum fluctuations and on the anisotropy, which is left out. The Curie–Weiss temperature is −22 K for these classical spins.", "Magnons, by UppASD's linear spin-wave theory without anisotropy: their band is 12 meV wide, and long waves travel at 12 km/s in the fastest direction. The long waves' speed in the slowest direction couldn't be settled."]}, "run_times": {"this_property": ["r²SCAN+rVV10 single point, 18 runs (spin-polarised): from 10 s (20 atoms, 40 k-points) to 59 s (20 atoms, 48 k-points) on 16 vCPUs, summing to 7.2 min.", "UppASD, classical Heisenberg Monte Carlo temperature scan with the model's ground state and spin waves (2 spins and 2 couplings per cell, supercells of some thousands of spins): 23 s on 16 vCPUs (AMD EPYC).", "Together these used 2.0 vCPU-hours."]}}